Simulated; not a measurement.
{"formula": "Ba2Cu2ThSe5", "space_group": "C2/m", "property": "electronic permittivity and Born charges", "method": {"name": "HSE06 perturbation theory, with the ions held, on the structure from r²SCAN+rVV10", "program": "dft", "known_error": "In our tests of HSE06 on 19 crystals without moments, the electronic permittivity was typically 2% from the measured one, and at worst 35% too low."}, "notes": ["The indices and the reflectance, at normal incidence, hold well below the gap and above the vibrations, and the polarisability is by Clausius and Mossotti's relation. A single permittivity is a mean over directions, and the single index and the reflectance follow from the mean electronic permittivity. The principal indices are listed lowest first, and the birefringence is their spread.", "Tensors have x along a and y in the plane of a and b, and a Born tensor is that of the atom at its site's listed position, with a row for each direction of the field. An element's sites are numbered in the structure's order.", "The structure's stability wasn't tested in HSE06.", "The values leave out spin–orbit coupling.", "The remaining notes are on the crystal's structure and ground state.", "r²SCAN+rVV10 puts Cu's and Ag's filled d levels too high, so such a compound's gap is typically 0.6 to 1.1 eV too narrow, and can close."], "caution": "Some of these results are doubtful; see the notes after them.", "structure": {"cell": {"a": 14.08, "b": 4.255, "c": 9.734, "beta": 115.63}, "sites": [["Ba", "4i", 0.1753, 0, 0.6928], ["Cu", "4i", 0.4482, 0, 0.7084], ["Th", "2a", 0, 0, 0], ["Se", "2d", 0, 0.5, 0.5], ["Se", "4i", 0.149, 0, 0.3165], ["Se", "4i", 0.3807, 0, 0.0652]], "relaxed_in": "r²SCAN+rVV10", "starting_structure": "a calculated one from the Open Quantum Materials Database"}, "values": {"electronic_permittivity": 6.6, "refractive_index": 2.57, "principal_refractive_indices": [2.46, 2.612, 2.629], "birefringence": 0.169, "reflectance_below_the_gap": 0.193, "electronic_polarisability_Å3_per_formula_unit": 40.9, "electronic_permittivity_tensor": [[6.13, 0, -0.25], [0, 6.82, 0], [-0.25, 0, 6.83]], "born_charges_e": [{"site": "Ba", "mean": 2.87, "tensor": [[3.23, 0, 0.29], [0, 2.64, 0], [0.41, 0, 2.75]]}, {"site": "Cu", "mean": 0.69, "tensor": [[0.66, 0, -0.15], [0, 0.75, 0], [-0.34, 0, 0.66]]}, {"site": "Th", "mean": 4.62, "tensor": [[2.84, 0, -0.28], [0, 5.76, 0], [-0.3, 0, 5.27]]}, {"site": "Se1", "mean": -2.4, "tensor": [[-2.35, 0, -0.04], [0, -2.1, 0], [0.18, 0, -2.74]]}, {"site": "Se2", "mean": -2.29, "tensor": [[-1.87, 0, -0.2], [0, -2.15, 0], [-0.43, 0, -2.85]]}, {"site": "Se3", "mean": -2.39, "tensor": [[-2.27, 0, 0.23], [0, -3.07, 0], [0.42, 0, -1.82]]}]}, "ground_state": {"method": "r²SCAN+rVV10", "program": "dft", "energy_above_hull_meV_per_atom": 0, "magnetic_order": "none"}, "notes_on_the_results": {"notes": ["Where the gap without exact exchange is narrow or closed, as it is here, HSE06's electronic permittivity can be far off."]}, "run_times": {"this_property": ["HSE06 single point (10 atoms, 36 k-points): 19 s on 16 vCPUs (AMD EPYC).", "HSE06 DFPT permittivity and Born charges with their ground state (10 atoms, 36 k-points, further k-points of its own for the field's response): 7.7 min on 32 vCPUs (Intel Xeon).", "Together these used 4.2 vCPU-hours."]}}